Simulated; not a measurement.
{"formula": "KLi2BiCl6", "space_group": "R-3", "property": "relaxed structure and formation energy", "method": {"name": "r²SCAN+rVV10", "program": "dft"}, "notes": ["A learned potential took the relaxation's first steps, and DFT finished it. No distortion of lower symmetry was looked for, except any that an order of spins or orbitals brings, so the crystal may be unstable against one.", "The values with spin–orbit coupling rest on a further run, with no atom moved. All the others leave it out. In our tests on four compounds of Pb, formation energies lay 0.12 eV per atom below measured enthalpies on average without the coupling, and 0.03 below with it.", "The hull is built from a list of measured and predicted phases of these elements, in the same method. Most of those were relaxed by a learned potential and then loosely by DFT, which in a few left the potential's cell as it was.", "Without spin–orbit coupling, which lowers free atoms of Tl, Pb, Bi and Po, the cohesive energy is too high.", "The formation energy is relative to bcc K, bcc Li, rhombohedral Bi and Cl₂ molecules.", "Our list of phases has no other structure of this formula, so none was compared.", "Without spin–orbit coupling, the gap in r²SCAN+rVV10 of a compound of Pb, Bi or Po can be far wider than the real one, as it is in PbTe and Bi₂Te₃.", "With spin–orbit coupling a gap in r²SCAN+rVV10 is usually too narrow, so it needn't be nearer the real one than the gap without."], "values": {"formation_energy_eV_per_atom": -1.798, "energy_above_hull_meV_per_atom": 33, "cohesive_energy_eV_per_atom": 3.26, "band_gap_eV": 4.25, "gap_is_direct": false, "least_direct_gap_eV": 4.3, "density_g_per_cm3": 2.84, "volume_Å3_per_atom": 27.72, "magnetic_order": "none", "formation_energy_with_spin_orbit_eV_per_atom": -1.753, "band_gap_with_spin_orbit_eV": 3.35, "least_direct_gap_with_spin_orbit_eV": 3.39, "dimensions_of_bonding": 3, "is_polar": false, "nearest_neighbours_Å": {"Li–Cl": 2.52, "Bi–Cl": 2.71, "K–Cl": 3.11}, "neighbours": {"K": "6 Cl at 3.11 Å", "Li": "6 Cl (3 at 2.52 and 3 at 2.66 Å) [LiCl₆ octahedron, angles 86 to 94°]", "Bi": "6 Cl at 2.71 Å [BiCl₆ octahedron, angles 86 to 94°]", "Cl": "2 Li at 2.52 and 2.66 Å, 1 Bi at 2.71 Å and 1 K at 3.11 Å"}, "shortest_distances_of_other_pairs_Å": {"Li–Bi": 3.8, "Li–Li": 3.8, "K–Li": 3.82}, "lowest_mixture_of_other_formulas": [{"formula": "LiCl", "space_group": "Fm-3m", "share_of_atoms": 0.4, "formation_energy_eV_per_atom": -2.126, "structure_is_from": "the Materials Project"}, {"formula": "K2BiCl5", "space_group": "Pnma", "share_of_atoms": 0.4, "formation_energy_eV_per_atom": -1.835, "structure_is_from": "Alexandria"}, {"formula": "BiCl3", "space_group": "Cmc2_1", "share_of_atoms": 0.2, "formation_energy_eV_per_atom": -1.23, "structure_is_from": "our own calculations"}], "energy_above_that_mixture_meV_per_atom": 33}, "structure": {"cell": {"a": 6.572, "c": 22.239}, "sites": [["K", "3a", 0, 0, 0], ["Li", "6c", 0, 0, 0.1719], ["Bi", "3b", 0, 0, 0.5], ["Cl", "18f", -0.0007, 0.348, 0.5654]], "relaxed_in": "r²SCAN+rVV10", "before_relaxation": {"source": "a calculated one from the Alexandria database", "space_group": "R-3", "cell": {"a": 6.701, "c": 22.776}, "sites": [["K", "3a", 0, 0, 0], ["Li", "6c", 0, 0, 0.1736], ["Bi", "3b", 0, 0, 0.5], ["Cl", "18f", 0.0015, 0.3462, 0.5639]]}}, "notes_on_the_results": {"notes": ["Through its 6 Cl, Li shares edges with 3 Li and 3 Bi. Through its 6 Cl, Bi shares edges with 6 Li. That count leaves out K.", "No moments survive from a start with parallel spins.", "The band gap is indirect, from a point near k = (0.2, −0.03, 1.33) to the zone-boundary point k = (0, 0, 1.5). At their nearest, the two edges' k-points lie 0.21 Å⁻¹ apart. The least direct gap lies at the zone-boundary point k = (0, 0, 1.5). Here k is in the reciprocal axes of the conventional cell."], "on_the_method": {"known_error": "On compounds with a large volume per atom in our tests, it missed measured formation enthalpies by 0.06 eV per atom and volumes by 1.7% on average. Its competing phases and elements may have used any of our builds. Put on one zero, their energies agreed within 0.13 meV per atom in nine of ten, but about one magnetic run in fifty ended in another state."}}, "run_times": {"relaxation_and_ground_state": ["The learned potential PET-MAD, first guess at the structure, which DFT may not use (10 atoms): 10 s on 4 vCPUs (Intel Xeon).", "r²SCAN+rVV10 single point, 2 runs (10 atoms): 8 s (25 k-points) and 17 s (36 k-points, spin-polarised) on 4 vCPUs (Intel Xeon).", "r²SCAN+rVV10 single point (10 atoms, 196 k-points): 3 s on 16 vCPUs (AMD EPYC).", "r²SCAN+rVV10 relaxation (10 atoms, 36 k-points, 5 steps): 18 s on 4 vCPUs (Intel Xeon).", "r²SCAN+rVV10 single point with band energies, 2 runs (10 atoms, 36 k-points): 12 s (bands at 37 k-points) and 13 s (bands at 26 k-points) on 4 vCPUs (Intel Xeon).", "r²SCAN+rVV10+SOC single point with band energies, 2 runs (10 atoms, 25 k-points): 3 s (bands at 8 k-points) and 4 s (with a search for the band edges over many further k-points) on 16 vCPUs (AMD EPYC).", "Together these used 7.9 vCPU-minutes."]}}